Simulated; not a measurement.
{"material": "amorphous Sr₀.₉Al₀.₁O₁.₀₅ on InP", "family": "amorphous insulators on silicon, germanium and other cubic channels", "design": {"channel": "InP", "host": "Sr", "guest": "Al", "share": 0.1, "nitrogen": 0}, "what": "one periodic stack of amorphous Sr₀.₉Al₀.₁O₁.₀₅ and InP(001), with two interfaces", "formula": "Al6In48Sr58O79P40", "method": "A stack is periodic, with two abrupt interfaces on InP(001), and has no native oxide, interlayer, hydrogen or fixed charge. Both of the channel's faces end in In. The insulator has just enough extra anions to take the electrons of the faces' cut bonds. The insulator was melted and quenched between the faces by the learned potential PET-MAD, with every mass set to 25 u, under restraints that keep the channel whole, its back bonds free of anions, the anions apart and the film unpolarised. Then r²SCAN relaxed it for up to about eight steps at one k-point, with the channel's inner planes held, and lined up the two sides by the potentials at their atoms. The insulator's edges are medians over 6 cells of the glass alone, which PET-MAD quenched and r²SCAN relaxed. They are from PBE0 with 1/ε∞ of exact exchange, in one snapshot of PET-MAD's zero-point and 300 K vibrations. The channel's edges are HSE06's at r²SCAN's lattice, with the valence edge raised as spin–orbit coupling raises r²SCAN's. The code is our DFT code, but for the channel's lattice and spin–orbit shift and the glass's ε∞, which are VASP's.", "check_against_measurements": {"summary": "This method failed its check, against internal photoemission from one group on 12 channels and photoemission from seven groups on silicon. Between channels, a change in the insulator's conduction edge over the channel's valence edge was 0.68 eV off (root mean square), where 0.5 was allowed and predicting no change gives 0.70. A change of insulator was 0.69 eV off for electrons, against 0.64, and 0.87 for holes, against 0.92. Without silica, both were about twice as far off as predicting no change. Against internal photoemission, the conduction edges of insulators other than silica lay 0.5 eV too low on silicon, on average, and 0.5 eV too high on germanium. Barriers for holes were 0.7 eV too high on average, and Al₂O₃'s and HfO₂'s on silicon 0.9 to 2.3 eV too high. Nine of the alloy channels weren't compared, SiGe among them. The channel's gap, which the barrier for electrons subtracts, is unchecked, as are the density, the permittivity and the bonds.", "properties": {}}, "caveats": ["The potential feels no long-range field, and it sets where the ions near the interface end up, and so the interface's dipole. Melting eight pairs again in r²SCAN moved their mean barriers by up to 0.7 eV, and the standard errors leave that out.", "A stack has a gap if r²SCAN gives it over 0.3 eV at its one k-point. The others are averaged in, and the mean is unsound if they are the majority.", "By our own rule, a cell is partly crystallised if its cations' strongest Bragg peak is over half a perfect crystal's. Glassy ones have 0.15 to 0.4 of it, and some lie between.", "The hybrid's gaps of these glasses can miss those of real films by about 2 eV either way. Silica's is 9.9 eV against a measured 8.9 (Afanas'ev and Stesmans, 2000)."], "this_stack": {"electron_barrier_ev": 2.002, "hole_barrier_ev": 1.177, "r2scan_gap_at_one_k_point_ev": 1.55}, "mean_of_all_stacks": {"electron_barrier_ev": 1.925, "hole_barrier_ev": 1.256, "percent_with_a_gap": 100.0}, "partly_crystallised": false, "strongest_bragg_peak_of_the_cations": 0.255, "mean_atom_of_the_channel_faces": {"bonds_to_insulator_anions": 2.188, "bonds_to_insulator_cations": 0.125, "bonds_along_the_face": 0.0, "share_with_under_four_bonds": 0.0}, "largest_force_left_ev_angstrom": 0.574, "quench_ps": 14.1, "structure_from_learned_potential": {"lattice_angstrom": [[11.81, 0.0, 0.0], [0.0, 11.81, 0.0], [0.0, 0.0, 37.978]], "sites_fractional": [["In", 0.0248, 0.9976, 0.3831], ["In", 0.2271, 0.247, 0.3831], ["In", 0.0388, 0.5331, 0.389], ["In", 0.2555, 0.7671, 0.3871], ["In", 0.5165, 0.9766, 0.4079], ["In", 0.7372, 0.2095, 0.3959], ["In", 0.5161, 0.5074, 0.3847], ["In", 0.7511, 0.7441, 0.3898], ["P", 0.1168, 0.3842, 0.3471], ["P", 0.3822, 0.1218, 0.3566], ["P", 0.1365, 0.8734, 0.3436], ["P", 0.378, 0.627, 0.3504], ["P", 0.6361, 0.3608, 0.354], ["P", 0.8722, 0.114, 0.3515], ["P", 0.6239, 0.8778, 0.3551], ["P", 0.8845, 0.6281, 0.3509], ["In", 0.9927, 0.2467, 0.3112], ["In", 0.2625, 0.0116, 0.311], ["In", 0.9998, 0.7498, 0.3094], ["In", 0.2529, 0.5029, 0.3103], ["In", 0.4981, 0.2459, 0.3135], ["In", 0.7456, 0.996, 0.3118], ["In", 0.504, 0.7541, 0.312], ["In", 0.7534, 0.4991, 0.3129], ["P", 0.125, 0.125, 0.2721], ["P", 0.375, 0.375, 0.2721], ["P", 0.125, 0.625, 0.2721], ["P", 0.375, 0.875, 0.2721], ["P", 0.625, 0.125, 0.2721], ["P", 0.875, 0.375, 0.2721], ["P", 0.625, 0.625, 0.2721], ["P", 0.875, 0.875, 0.2721], ["In", 0.0, 0.0, 0.2332], ["In", 0.25, 0.25, 0.2332], ["In", 0.0, 0.5, 0.2332], ["In", 0.25, 0.75, 0.2332], ["In", 0.5, 0.0, 0.2332], ["In", 0.75, 0.25, 0.2332], ["In", 0.5, 0.5, 0.2332], ["In", 0.75, 0.75, 0.2332], ["P", 0.125, 0.375, 0.1943], ["P", 0.375, 0.125, 0.1943], ["P", 0.125, 0.875, 0.1943], ["P", 0.375, 0.625, 0.1943], ["P", 0.625, 0.375, 0.1943], ["P", 0.875, 0.125, 0.1943], ["P", 0.625, 0.875, 0.1943], ["P", 0.875, 0.625, 0.1943], ["In", 0.0, 0.25, 0.1555], ["In", 0.25, 0.0, 0.1555], ["In", 0.0, 0.75, 0.1555], ["In", 0.25, 0.5, 0.1555], ["In", 0.5, 0.25, 0.1555], ["In", 0.75, 0.0, 0.1555], ["In", 0.5, 0.75, 0.1555], ["In", 0.75, 0.5, 0.1555], ["P", 0.125, 0.125, 0.1166], ["P", 0.375, 0.375, 0.1166], ["P", 0.125, 0.625, 0.1166], ["P", 0.375, 0.875, 0.1166], ["P", 0.625, 0.125, 0.1166], ["P", 0.875, 0.375, 0.1166], ["P", 0.625, 0.625, 0.1166], ["P", 0.875, 0.875, 0.1166], ["In", 0.0039, 0.9961, 0.0785], ["In", 0.2527, 0.2489, 0.0779], ["In", 0.998, 0.5007, 0.077], ["In", 0.2531, 0.7473, 0.0771], ["In", 0.5023, 0.9956, 0.0772], ["In", 0.7496, 0.255, 0.0778], ["In", 0.5018, 0.5001, 0.0763], ["In", 0.7469, 0.7548, 0.0776], ["P", 0.1275, 0.3733, 0.0382], ["P", 0.3765, 0.1224, 0.0399], ["P", 0.1307, 0.8761, 0.0376], ["P", 0.3803, 0.6283, 0.0351], ["P", 0.6291, 0.3787, 0.0354], ["P", 0.8817, 0.1278, 0.0418], ["P", 0.6225, 0.8706, 0.0362], ["P", 0.8721, 0.6319, 0.0377], ["In", 0.0196, 0.2275, 0.0017], ["In", 0.2608, 0.996, 0.9979], ["In", 0.0204, 0.7367, 0.0008], ["In", 0.245, 0.506, 0.0005], ["In", 0.5153, 0.2263, 0.001], ["In", 0.7416, 0.0206, 0.0056], ["In", 0.4849, 0.7606, 0.9901], ["In", 0.7264, 0.5318, 0.9978], ["O", 0.3521, 0.5534, 0.8847], ["Sr", 0.1568, 0.0832, 0.6312], ["Sr", 0.4393, 0.2566, 0.5361], ["O", 0.0743, 0.1336, 0.4877], ["O", 0.4561, 0.4965, 0.4377], ["Sr", 0.7547, 0.2791, 0.9385], ["Al", 0.7351, 0.8186, 0.8546], ["Al", 0.377, 0.9058, 0.9355], ["Sr", 0.8744, 0.0895, 0.8473], ["O", 0.0167, 0.045, 0.5887], ["O", 0.6082, 0.4872, 0.784], ["O", 0.6186, 0.1813, 0.5512], ["O", 0.6849, 0.8017, 0.8989], ["Sr", 0.5101, 0.5071, 0.7246], ["O", 0.0131, 0.6143, 0.8139], ["Sr", 0.4421, 0.2698, 0.4397], ["Sr", 0.9869, 0.2062, 0.7736], ["Sr", 0.7396, 0.5507, 0.8914], ["Sr", 0.6859, 0.5023, 0.6307], ["O", 0.0618, 0.1766, 0.8345], ["O", 0.4316, 0.9363, 0.9783], ["O", 0.9897, 0.7778, 0.9473], ["Sr", 0.7284, 0.8104, 0.4967], ["O", 0.5356, 0.7217, 0.7266], ["Sr", 0.498, 0.719, 0.4423], ["Sr", 0.0382, 0.288, 0.4472], ["O", 0.2496, 0.4498, 0.9475], ["O", 0.2571, 0.7206, 0.558], ["O", 0.25, 0.5778, 0.7202], ["Sr", 0.6035, 0.7094, 0.7889], ["O", 0.1098, 0.1353, 0.4055], ["O", 0.7447, 0.9654, 0.6014], ["Sr", 0.6424, 0.7884, 0.604], ["O", 0.63, 0.8884, 0.8289], ["O", 0.0209, 0.7012, 0.6206], ["Sr", 0.1916, 0.7253, 0.9254], ["O", 0.1477, 0.8012, 0.8649], ["O", 0.2243, 0.9009, 0.5062], ["O", 0.8059, 0.7369, 0.4408], ["Sr", 0.043, 0.3985, 0.8449], ["O", 0.8145, 0.9577, 0.9607], ["Sr", 0.0469, 0.6536, 0.5577], ["Sr", 0.9727, 0.7045, 0.8689], ["Sr", 0.4352, 0.9359, 0.5024], ["Sr", 0.7793, 0.7598, 0.9527], ["O", 0.6477, 0.1395, 0.9768], ["O", 0.9416, 0.4071, 0.7535], ["O", 0.7364, 0.1458, 0.8913], ["Sr", 0.4526, 0.6372, 0.5425], ["O", 0.7918, 0.7336, 0.7618], ["O", 0.8679, 0.6691, 0.5238], ["Sr", 0.0125, 0.4766, 0.9471], ["O", 0.956, 0.2839, 0.9554], ["O", 0.036, 0.9107, 0.4305], ["O", 0.2244, 0.3318, 0.8853], ["O", 0.1095, 0.5452, 0.8925], ["O", 0.6196, 0.3624, 0.4739], ["Sr", 0.6417, 0.0049, 0.9226], ["O", 0.7601, 0.1721, 0.8024], ["Sr", 0.7393, 0.6847, 0.7053], ["O", 0.614, 0.5915, 0.5799], ["Sr", 0.0047, 0.716, 0.4561], ["O", 0.0866, 0.9313, 0.6641], ["O", 0.416, 0.4475, 0.5091], ["Sr", 0.1323, 0.7268, 0.6806], ["O", 0.1137, 0.7799, 0.7479], ["O", 0.4232, 0.138, 0.4868], ["O", 0.5748, 0.9029, 0.4557], ["O", 0.4879, 0.2526, 0.8255], ["Sr", 0.821, 0.0906, 0.5615], ["Sr", 0.6751, 0.2948, 0.8522], ["O", 0.1261, 0.6162, 0.981], ["O", 0.5715, 0.0574, 0.7461], ["Sr", 0.4741, 0.7542, 0.8737], ["O", 0.8452, 0.4265, 0.8557], ["Sr", 0.1169, 0.978, 0.7263], ["Sr", 0.3641, 0.1066, 0.7508], ["Sr", 0.2084, 0.0146, 0.4511], ["Sr", 0.0619, 0.5789, 0.7511], ["O", 0.3667, 0.7151, 0.4893], ["O", 0.7875, 0.7012, 0.6421], ["Sr", 0.4755, 0.4835, 0.9376], ["Sr", 0.5999, 0.261, 0.7679], ["O", 0.3209, 0.9301, 0.7212], ["Sr", 0.6556, 0.1509, 0.4844], ["O", 0.359, 0.8764, 0.417], ["O", 0.6393, 0.6133, 0.4037], ["O", 0.1369, 0.1164, 0.9791], ["O", 0.433, 0.3002, 0.9612], ["O", 0.2442, 0.331, 0.4314], ["Al", 0.2391, 0.4701, 0.9003], ["O", 0.1366, 0.6572, 0.4992], ["O", 0.3074, 0.0706, 0.5849], ["Sr", 0.7655, 0.5172, 0.4446], ["O", 0.9614, 0.0026, 0.7754], ["O", 0.7444, 0.6758, 0.8408], ["O", 0.6097, 0.5978, 0.4911], ["Sr", 0.2686, 0.2417, 0.8295], ["Sr", 0.9284, 0.8922, 0.6245], ["O", 0.1637, 0.1816, 0.7401], ["O", 0.789, 0.0029, 0.5066], ["O", 0.5931, 0.1352, 0.4182], ["Sr", 0.9162, 0.0413, 0.4625], ["Sr", 0.2617, 0.2355, 0.9394], ["O", 0.3138, 0.0461, 0.8114], ["Sr", 0.7395, 0.5296, 0.5377], ["O", 0.9706, 0.4919, 0.4372], ["Al", 0.5277, 0.4763, 0.4798], ["O", 0.8337, 0.2189, 0.4406], ["O", 0.227, 0.4317, 0.8043], ["Sr", 0.3413, 0.866, 0.5945], ["O", 0.8203, 0.536, 0.9515], ["Al", 0.2422, 0.7531, 0.5123], ["Sr", 0.1485, 0.0559, 0.5405], ["O", 0.4259, 0.3246, 0.7417], ["Sr", 0.4373, 0.4638, 0.8189], ["O", 0.4462, 0.9573, 0.8983], ["Sr", 0.2175, 0.6324, 0.8329], ["O", 0.9579, 0.6085, 0.6884], ["Sr", 0.2391, 0.3767, 0.7409], ["O", 0.3998, 0.7547, 0.9375], ["O", 0.6875, 0.4867, 0.6928], ["O", 0.4928, 0.8872, 0.6362], ["Sr", 0.5038, 0.9092, 0.6993], ["O", 0.4085, 0.6824, 0.8132], ["Sr", 0.4915, 0.0449, 0.8377], ["Sr", 0.1395, 0.9762, 0.8267], ["O", 0.2312, 0.9342, 0.9436], ["Sr", 0.8789, 0.4187, 0.6944], ["Sr", 0.7348, 0.9893, 0.7754], ["Al", 0.9167, 0.6213, 0.6426], ["O", 0.8718, 0.8805, 0.8505], ["Sr", 0.8155, 0.5254, 0.7979], ["Sr", 0.9509, 0.8043, 0.7877], ["O", 0.8809, 0.4833, 0.6283], ["O", 0.1583, 0.6437, 0.413], ["Sr", 0.0136, 0.9815, 0.9445], ["O", 0.6219, 0.4052, 0.9049], ["Sr", 0.5518, 0.0374, 0.5931], ["Sr", 0.2598, 0.5268, 0.4625], ["O", 0.6063, 0.6387, 0.973], ["O", 0.5076, 0.8572, 0.556], ["Sr", 0.3251, 0.7468, 0.7514]]}, "structure_after_r2scan": {"lattice_angstrom": [[11.81, 0.0, 0.0], [0.0, 11.81, 0.0], [0.0, 0.0, 37.978]], "sites_fractional": [["In", 0.0266, 0.0008, 0.3826], ["In", 0.2236, 0.2485, 0.3823], ["In", 0.0365, 0.5288, 0.388], ["In", 0.2582, 0.766, 0.3856], ["In", 0.5141, 0.9682, 0.4101], ["In", 0.7354, 0.2057, 0.397], ["In", 0.5255, 0.5067, 0.3862], ["In", 0.7489, 0.7422, 0.3911], ["P", 0.1162, 0.3848, 0.3454], ["P", 0.3805, 0.1219, 0.3567], ["P", 0.1366, 0.8741, 0.3431], ["P", 0.3836, 0.624, 0.3508], ["P", 0.638, 0.3582, 0.3541], ["P", 0.8712, 0.1147, 0.3516], ["P", 0.6235, 0.877, 0.3558], ["P", 0.8827, 0.6294, 0.3511], ["In", 0.9916, 0.2454, 0.3112], ["In", 0.263, 0.0126, 0.3111], ["In", 0.9994, 0.7498, 0.3097], ["In", 0.2553, 0.5044, 0.3105], ["In", 0.4972, 0.2455, 0.314], ["In", 0.7451, 0.9953, 0.3122], ["In", 0.5048, 0.7539, 0.3125], ["In", 0.7533, 0.4985, 0.3133], ["P", 0.125, 0.125, 0.2721], ["P", 0.375, 0.375, 0.2721], ["P", 0.125, 0.625, 0.2721], ["P", 0.375, 0.875, 0.2721], ["P", 0.625, 0.125, 0.2721], ["P", 0.875, 0.375, 0.2721], ["P", 0.625, 0.625, 0.2721], ["P", 0.875, 0.875, 0.2721], ["In", 0.0, 0.0, 0.2332], ["In", 0.25, 0.25, 0.2332], ["In", 0.0, 0.5, 0.2332], ["In", 0.25, 0.75, 0.2332], ["In", 0.5, 0.0, 0.2332], ["In", 0.75, 0.25, 0.2332], ["In", 0.5, 0.5, 0.2332], ["In", 0.75, 0.75, 0.2332], ["P", 0.125, 0.375, 0.1943], ["P", 0.375, 0.125, 0.1943], ["P", 0.125, 0.875, 0.1943], ["P", 0.375, 0.625, 0.1943], ["P", 0.625, 0.375, 0.1943], ["P", 0.875, 0.125, 0.1943], ["P", 0.625, 0.875, 0.1943], ["P", 0.875, 0.625, 0.1943], ["In", 0.0, 0.25, 0.1555], ["In", 0.25, 0.0, 0.1555], ["In", 0.0, 0.75, 0.1555], ["In", 0.25, 0.5, 0.1555], ["In", 0.5, 0.25, 0.1555], ["In", 0.75, 0.0, 0.1555], ["In", 0.5, 0.75, 0.1555], ["In", 0.75, 0.5, 0.1555], ["P", 0.125, 0.125, 0.1166], ["P", 0.375, 0.375, 0.1166], ["P", 0.125, 0.625, 0.1166], ["P", 0.375, 0.875, 0.1166], ["P", 0.625, 0.125, 0.1166], ["P", 0.875, 0.375, 0.1166], ["P", 0.625, 0.625, 0.1166], ["P", 0.875, 0.875, 0.1166], ["In", 0.0027, 0.9966, 0.0786], ["In", 0.2536, 0.2474, 0.0777], ["In", 0.9976, 0.4999, 0.0768], ["In", 0.2521, 0.7469, 0.0772], ["In", 0.5011, 0.9966, 0.0765], ["In", 0.7507, 0.253, 0.078], ["In", 0.5003, 0.5001, 0.077], ["In", 0.7467, 0.7544, 0.077], ["P", 0.1233, 0.368, 0.0386], ["P", 0.3734, 0.1205, 0.0383], ["P", 0.1277, 0.8748, 0.0381], ["P", 0.378, 0.6259, 0.0359], ["P", 0.6233, 0.3724, 0.0374], ["P", 0.8801, 0.1254, 0.0413], ["P", 0.6207, 0.8703, 0.0357], ["P", 0.868, 0.6262, 0.0368], ["In", 0.0202, 0.2203, 0.0005], ["In", 0.255, 0.9914, 0.997], ["In", 0.0172, 0.7355, 0.0013], ["In", 0.2405, 0.5027, 0.0019], ["In", 0.5154, 0.2245, 0.9998], ["In", 0.7407, 0.0197, 0.0039], ["In", 0.4814, 0.7577, 0.9914], ["In", 0.7154, 0.5222, 0.9993], ["O", 0.3249, 0.559, 0.888], ["Sr", 0.1268, 0.0519, 0.636], ["Sr", 0.437, 0.2521, 0.5284], ["O", 0.0692, 0.1326, 0.4896], ["O", 0.4537, 0.4855, 0.4369], ["Sr", 0.7599, 0.2789, 0.9365], ["Al", 0.7268, 0.8051, 0.8556], ["Al", 0.3713, 0.8952, 0.9362], ["Sr", 0.8617, 0.0807, 0.8468], ["O", 0.989, 0.0196, 0.5915], ["O", 0.5935, 0.4671, 0.7898], ["O", 0.5931, 0.1451, 0.5496], ["O", 0.6763, 0.7771, 0.8993], ["Sr", 0.4942, 0.4844, 0.7307], ["O", 0.995, 0.5913, 0.8184], ["Sr", 0.438, 0.2605, 0.4373], ["Sr", 0.9723, 0.1889, 0.7735], ["Sr", 0.7258, 0.545, 0.8901], ["Sr", 0.6449, 0.4835, 0.6361], ["O", 0.0466, 0.1721, 0.8352], ["O", 0.4268, 0.933, 0.9782], ["O", 0.9784, 0.764, 0.9477], ["Sr", 0.7221, 0.7989, 0.4985], ["O", 0.5118, 0.6935, 0.729], ["Sr", 0.4894, 0.7107, 0.4448], ["Sr", 0.031, 0.2838, 0.4473], ["O", 0.2428, 0.4415, 0.9496], ["O", 0.231, 0.7076, 0.557], ["O", 0.2314, 0.5506, 0.7192], ["Sr", 0.5901, 0.6964, 0.7898], ["O", 0.1076, 0.1386, 0.4052], ["O", 0.7172, 0.938, 0.6022], ["Sr", 0.6124, 0.7649, 0.6061], ["O", 0.6168, 0.8717, 0.8318], ["O", 0.9795, 0.6671, 0.6151], ["Sr", 0.1884, 0.7139, 0.9256], ["O", 0.1344, 0.7888, 0.8664], ["O", 0.2045, 0.8927, 0.505], ["O", 0.8109, 0.7472, 0.4418], ["Sr", 0.0279, 0.3828, 0.8495], ["O", 0.8091, 0.9507, 0.9591], ["Sr", 0.0227, 0.6326, 0.5534], ["Sr", 0.9611, 0.6942, 0.8717], ["Sr", 0.4177, 0.9209, 0.5052], ["Sr", 0.7694, 0.7534, 0.954], ["O", 0.6487, 0.1395, 0.9753], ["O", 0.9222, 0.3904, 0.7569], ["O", 0.7276, 0.141, 0.8919], ["Sr", 0.427, 0.624, 0.5434], ["O", 0.7556, 0.7762, 0.7575], ["O", 0.8418, 0.6262, 0.5179], ["Sr", 0.9975, 0.4783, 0.9522], ["O", 0.953, 0.2815, 0.9555], ["O", 0.0389, 0.9174, 0.4297], ["O", 0.2208, 0.3288, 0.8854], ["O", 0.089, 0.5323, 0.8968], ["O", 0.5837, 0.3339, 0.4821], ["Sr", 0.6325, 0.9996, 0.9211], ["O", 0.7492, 0.1637, 0.8014], ["Sr", 0.7231, 0.6681, 0.7066], ["O", 0.5792, 0.5647, 0.5822], ["Sr", 0.0144, 0.7266, 0.4502], ["O", 0.0566, 0.8939, 0.6668], ["O", 0.3916, 0.4465, 0.5074], ["Sr", 0.0997, 0.6892, 0.6856], ["O", 0.0904, 0.7442, 0.7507], ["O", 0.4027, 0.1186, 0.4817], ["O", 0.569, 0.8973, 0.4591], ["O", 0.469, 0.2356, 0.8261], ["Sr", 0.7974, 0.0676, 0.5651], ["Sr", 0.6564, 0.2788, 0.8519], ["O", 0.125, 0.6154, 0.9825], ["O", 0.5367, 0.0323, 0.7575], ["Sr", 0.4673, 0.7497, 0.8741], ["O", 0.8273, 0.4014, 0.8605], ["Sr", 0.0941, 0.9457, 0.7284], ["Sr", 0.3353, 0.0836, 0.7478], ["Sr", 0.2101, 0.0282, 0.4541], ["Sr", 0.0655, 0.5368, 0.7617], ["O", 0.3509, 0.7109, 0.4896], ["O", 0.7526, 0.6735, 0.643], ["Sr", 0.4624, 0.4933, 0.9372], ["Sr", 0.5746, 0.2398, 0.7696], ["O", 0.2977, 0.8995, 0.7221], ["Sr", 0.6422, 0.1196, 0.4844], ["O", 0.3608, 0.8701, 0.4168], ["O", 0.6423, 0.6133, 0.4088], ["O", 0.1344, 0.1105, 0.9763], ["O", 0.4422, 0.302, 0.9588], ["O", 0.2402, 0.327, 0.431], ["Al", 0.2213, 0.4641, 0.9031], ["O", 0.12, 0.6505, 0.4963], ["O", 0.2725, 0.032, 0.5907], ["Sr", 0.7815, 0.5435, 0.4555], ["O", 0.9599, 0.9807, 0.7822], ["O", 0.7482, 0.6672, 0.8378], ["O", 0.5955, 0.5823, 0.4926], ["Sr", 0.254, 0.2353, 0.8283], ["Sr", 0.901, 0.86, 0.6255], ["O", 0.1358, 0.1591, 0.7331], ["O", 0.7864, 0.9854, 0.5083], ["O", 0.5912, 0.1266, 0.4179], ["Sr", 0.9145, 0.0333, 0.4647], ["Sr", 0.2668, 0.2331, 0.9391], ["O", 0.285, 0.04, 0.8084], ["Sr", 0.7095, 0.5009, 0.5422], ["O", 0.9732, 0.489, 0.4364], ["Al", 0.512, 0.4642, 0.4805], ["O", 0.8278, 0.2072, 0.4424], ["O", 0.2024, 0.4209, 0.8018], ["Sr", 0.3129, 0.8365, 0.6001], ["O", 0.7938, 0.5015, 0.951], ["Al", 0.2227, 0.7454, 0.5118], ["Sr", 0.1253, 0.0357, 0.5442], ["O", 0.4105, 0.2912, 0.7363], ["Sr", 0.4414, 0.4539, 0.8337], ["O", 0.4374, 0.9451, 0.8983], ["Sr", 0.2066, 0.6222, 0.8348], ["O", 0.925, 0.5851, 0.6861], ["Sr", 0.2274, 0.3495, 0.7362], ["O", 0.3976, 0.7446, 0.9395], ["O", 0.6672, 0.4675, 0.6984], ["O", 0.4711, 0.8651, 0.6395], ["Sr", 0.4843, 0.8796, 0.7023], ["O", 0.3987, 0.669, 0.8163], ["Sr", 0.4703, 0.0257, 0.8291], ["Sr", 0.1161, 0.9655, 0.828], ["O", 0.2244, 0.9189, 0.9444], ["Sr", 0.8564, 0.3997, 0.6972], ["Sr", 0.718, 0.9705, 0.7766], ["Al", 0.881, 0.5915, 0.6405], ["O", 0.8602, 0.873, 0.8547], ["Sr", 0.8009, 0.4879, 0.8022], ["Sr", 0.9253, 0.779, 0.7888], ["O", 0.8373, 0.4528, 0.6289], ["O", 0.1584, 0.6418, 0.4101], ["Sr", 0.0096, 0.9682, 0.9416], ["O", 0.5739, 0.4292, 0.8902], ["Sr", 0.5209, 0.0136, 0.5949], ["Sr", 0.2487, 0.5199, 0.4613], ["O", 0.6014, 0.634, 0.9749], ["O", 0.4787, 0.8361, 0.559], ["Sr", 0.3062, 0.7177, 0.7513]]}, "definitions": "The barrier for holes is the channel's valence edge less the insulator's, and that for electrons is the insulator's conduction edge less the channel's. By our own rule, the glass's valence edge passes over one filled level for every 20 anions, which in oxides usually puts it 0.2 to 0.7 eV under the highest, and with nitrogen can put it further. Its conduction edge passes over up to as many empty levels that are spread over fewer than ten atoms.", "run_times": ["r²SCAN and HSE06 on the channel's crystal in our DFT code (8 atoms): 28 s on 16 vCPUs (AMD EPYC).", "melt, quench and vibrations of the glass with PET-MAD, 6 runs (113 atoms): 2,340 to 8,472 s each on 4 vCPUs (AMD EPYC).", "r²SCAN relaxation of the glass in our DFT code, 6 runs (113 atoms): 171 to 384 s each on 16 vCPUs (AMD EPYC, Intel Xeon).", "levels of the glass in our DFT code, once with HSE06 and twice with dielectric-dependent PBE0, 6 runs (113 atoms): 332 to 645 s each on 16 vCPUs (AMD EPYC, Intel Xeon).", "melt and quench of the insulator on the channel with PET-MAD, 10 runs (231 atoms): 539 to 2,672 s each on 16 vCPUs (AMD EPYC, Intel Xeon).", "r²SCAN relaxation of the stack in our DFT code, 10 runs (231 atoms): 239 to 479 s each on 16 vCPUs (AMD EPYC, Intel Xeon)."]}